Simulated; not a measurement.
{"formula": "Bi7Nb3O18", "space_group": "P1", "property": "electric field gradients and quadrupole couplings", "method": {"name": "r²SCAN", "program": "dft", "known_error": "In our tests on 74 crystals, 83 quadrupole couplings of various elements lay typically 10% from the measured ones, and within 25% four times in five, though small ones can be far off."}, "notes": ["The gradients are for atoms at rest. Vzz is the tensor's principal value of largest size. A coupling is the size of eQVzz/h, for the isotope's tabulated quadrupole moment Q (Stone, IAEA, INDC(NDS)-0833, 2021, and for Bi arXiv:2503.19488). A site's number counts its element's sites in the structure's order. The gradients are calculated with harder PAW data than usual, which can change the gradients at elements other than Bi by about a tenth.", "Spin–orbit coupling is left out, which can move the gradients at and beside Bi. In our tests it moved some heavy elements' by next to nothing, and Bi's in Bi₂Se₃ by over half."], "caution": "Some of these results are doubtful; see the notes after them.", "values": {"sites": {"Bi1": {"Vzz_1e21_V_per_m2": -36.4, "asymmetry": 0.41, "Vzz_axis": "at 35° to its shortest bond (to O)", "isotope": "209Bi", "quadrupole_coupling_size_MHz": 371, "highest_NQR_line_MHz": 61.0}, "Bi2": {"Vzz_1e21_V_per_m2": -27.9, "asymmetry": 0.44, "Vzz_axis": "at 20° to its shortest bond (to O)", "isotope": "209Bi", "quadrupole_coupling_size_MHz": 284, "highest_NQR_line_MHz": 46.6}, "Bi3": {"Vzz_1e21_V_per_m2": -16.5, "asymmetry": 0.88, "Vzz_axis": "at 40° to its shortest bond (to O)", "isotope": "209Bi", "quadrupole_coupling_size_MHz": 168, "highest_NQR_line_MHz": 26.2}, "Bi4": {"Vzz_1e21_V_per_m2": 12.3, "asymmetry": 0.9, "Vzz_axis": "towards a neighbouring O", "isotope": "209Bi", "quadrupole_coupling_size_MHz": 125, "highest_NQR_line_MHz": 19.5}, "Bi5": {"Vzz_1e21_V_per_m2": -37.9, "asymmetry": 0.23, "Vzz_axis": "at 19° to its shortest bond (to O)", "isotope": "209Bi", "quadrupole_coupling_size_MHz": 387, "highest_NQR_line_MHz": 64.2}, "Bi6": {"Vzz_1e21_V_per_m2": -26.0, "asymmetry": 0.41, "Vzz_axis": "at 28° to its shortest bond (to O)", "isotope": "209Bi", "quadrupole_coupling_size_MHz": 265, "highest_NQR_line_MHz": 43.6}, "Bi7": {"Vzz_1e21_V_per_m2": -26.3, "asymmetry": 0.18, "Vzz_axis": "at 20° to its shortest bond (to O)", "isotope": "209Bi", "quadrupole_coupling_size_MHz": 268, "highest_NQR_line_MHz": 44.6}, "Bi8": {"Vzz_1e21_V_per_m2": -20.3, "asymmetry": 0.23, "Vzz_axis": "at 40° to its shortest bond (to O)", "isotope": "209Bi", "quadrupole_coupling_size_MHz": 208, "highest_NQR_line_MHz": 34.5}, "Bi9": {"Vzz_1e21_V_per_m2": 17.4, "asymmetry": 0.98, "isotope": "209Bi", "quadrupole_coupling_size_MHz": 177, "highest_NQR_line_MHz": 27.1}, "Bi10": {"Vzz_1e21_V_per_m2": -21.4, "asymmetry": 0.33, "Vzz_axis": "at 38° to its shortest bond (to O)", "isotope": "209Bi", "quadrupole_coupling_size_MHz": 218, "highest_NQR_line_MHz": 36.1}, "Bi11": {"Vzz_1e21_V_per_m2": -70.5, "asymmetry": 0.11, "Vzz_axis": "at 13° to its shortest bond (to O)", "isotope": "209Bi", "quadrupole_coupling_size_MHz": 720, "highest_NQR_line_MHz": 120}, "Bi12": {"Vzz_1e21_V_per_m2": -85.2, "asymmetry": 0.05, "Vzz_axis": "at 16° to its shortest bond (to O)", "isotope": "209Bi", "quadrupole_coupling_size_MHz": 869, "highest_NQR_line_MHz": 145}, "Bi13": {"Vzz_1e21_V_per_m2": -63.6, "asymmetry": 0.22, "Vzz_axis": "at 29° to its shortest bond (to O)", "isotope": "209Bi", "quadrupole_coupling_size_MHz": 649, "highest_NQR_line_MHz": 108}, "Bi14": {"Vzz_1e21_V_per_m2": -65.0, "asymmetry": 0.21, "Vzz_axis": "at 13° to its shortest bond (to O)", "isotope": "209Bi", "quadrupole_coupling_size_MHz": 663, "highest_NQR_line_MHz": 110}, "Nb1": {"Vzz_1e21_V_per_m2": 4.09, "asymmetry": 0.71, "isotope": "93Nb", "quadrupole_coupling_size_MHz": 31.6, "highest_NQR_line_MHz": 5.05}, "Nb2": {"Vzz_1e21_V_per_m2": 5.35, "asymmetry": 0.32, "isotope": "93Nb", "quadrupole_coupling_size_MHz": 41.4, "highest_NQR_line_MHz": 6.84}, "Nb3": {"Vzz_1e21_V_per_m2": 2.26, "asymmetry": 0.77, "isotope": "93Nb", "quadrupole_coupling_size_MHz": 17.5, "highest_NQR_line_MHz": 2.78}, "Nb4": {"Vzz_1e21_V_per_m2": 4.27, "asymmetry": 0.14, "isotope": "93Nb", "quadrupole_coupling_size_MHz": 33.1, "highest_NQR_line_MHz": 5.5}, "Nb5": {"Vzz_1e21_V_per_m2": -2.77, "asymmetry": 0.86, "isotope": "93Nb", "quadrupole_coupling_size_MHz": 21.4, "highest_NQR_line_MHz": 3.35}, "Nb6": {"Vzz_1e21_V_per_m2": -1.53, "asymmetry": 0.2, "isotope": "93Nb", "quadrupole_coupling_size_MHz": 11.8, "highest_NQR_line_MHz": 1.96}, "O1": {"Vzz_1e21_V_per_m2": -5.33, "asymmetry": 0.96, "isotope": "17O", "quadrupole_coupling_size_MHz": 3.3, "highest_NQR_line_MHz": 0.878}, "O2": {"Vzz_1e21_V_per_m2": 4.35, "asymmetry": 0.8, "isotope": "17O", "quadrupole_coupling_size_MHz": 2.69, "highest_NQR_line_MHz": 0.736}, "O3": {"Vzz_1e21_V_per_m2": -4.01, "asymmetry": 0.82, "isotope": "17O", "quadrupole_coupling_size_MHz": 2.48, "highest_NQR_line_MHz": 0.677}, "O4": {"Vzz_1e21_V_per_m2": 4.76, "asymmetry": 0.8, "isotope": "17O", "quadrupole_coupling_size_MHz": 2.94, "highest_NQR_line_MHz": 0.805}, "O5": {"Vzz_1e21_V_per_m2": -1.21, "asymmetry": 0.77, "isotope": "17O", "quadrupole_coupling_size_MHz": 0.746, "highest_NQR_line_MHz": 0.205}, "O6": {"Vzz_1e21_V_per_m2": -3.98, "asymmetry": 0.7, "isotope": "17O", "quadrupole_coupling_size_MHz": 2.47, "highest_NQR_line_MHz": 0.686}, "O7": {"Vzz_1e21_V_per_m2": -3.93, "asymmetry": 0.88, "isotope": "17O", "quadrupole_coupling_size_MHz": 2.43, "highest_NQR_line_MHz": 0.656}, "O8": {"Vzz_1e21_V_per_m2": -1.95, "asymmetry": 0.4, "isotope": "17O", "quadrupole_coupling_size_MHz": 1.21, "highest_NQR_line_MHz": 0.353}, "O9": {"Vzz_1e21_V_per_m2": 3.51, "asymmetry": 0.43, "isotope": "17O", "quadrupole_coupling_size_MHz": 2.17, "highest_NQR_line_MHz": 0.631}, "O10": {"Vzz_1e21_V_per_m2": 2.49, "asymmetry": 0.2, "isotope": "17O", "quadrupole_coupling_size_MHz": 1.54, "highest_NQR_line_MHz": 0.458}, "O11": {"Vzz_1e21_V_per_m2": -4.18, "asymmetry": 0.33, "isotope": "17O", "quadrupole_coupling_size_MHz": 2.59, "highest_NQR_line_MHz": 0.761}, "O12": {"Vzz_1e21_V_per_m2": 1.93, "asymmetry": 0.41, "isotope": "17O", "quadrupole_coupling_size_MHz": 1.19, "highest_NQR_line_MHz": 0.348}, "O13": {"Vzz_1e21_V_per_m2": -2.43, "asymmetry": 0.72, "isotope": "17O", "quadrupole_coupling_size_MHz": 1.5, "highest_NQR_line_MHz": 0.416}, "O14": {"Vzz_1e21_V_per_m2": 2.84, "asymmetry": 0.78, "isotope": "17O", "quadrupole_coupling_size_MHz": 1.76, "highest_NQR_line_MHz": 0.482}, "O15": {"Vzz_1e21_V_per_m2": -2.03, "asymmetry": 0.41, "isotope": "17O", "quadrupole_coupling_size_MHz": 1.25, "highest_NQR_line_MHz": 0.365}, "O16": {"Vzz_1e21_V_per_m2": -3.52, "asymmetry": 0.68, "isotope": "17O", "quadrupole_coupling_size_MHz": 2.18, "highest_NQR_line_MHz": 0.607}, "O17": {"Vzz_1e21_V_per_m2": -0.63, "asymmetry": 0.2, "isotope": "17O", "quadrupole_coupling_size_MHz": 0.39, "highest_NQR_line_MHz": 0.116}, "O18": {"Vzz_1e21_V_per_m2": 4.35, "asymmetry": 0.44, "isotope": "17O", "quadrupole_coupling_size_MHz": 2.69, "highest_NQR_line_MHz": 0.78}, "O19": {"Vzz_1e21_V_per_m2": 3.63, "asymmetry": 0.85, "isotope": "17O", "quadrupole_coupling_size_MHz": 2.24, "highest_NQR_line_MHz": 0.609}, "O20": {"Vzz_1e21_V_per_m2": 3.27, "asymmetry": 0.86, "isotope": "17O", "quadrupole_coupling_size_MHz": 2.02, "highest_NQR_line_MHz": 0.547}, "O21": {"Vzz_1e21_V_per_m2": 3.52, "asymmetry": 0.49, "isotope": "17O", "quadrupole_coupling_size_MHz": 2.18, "highest_NQR_line_MHz": 0.627}, "O22": {"Vzz_1e21_V_per_m2": -2.12, "asymmetry": 0.8, "isotope": "17O", "quadrupole_coupling_size_MHz": 1.31, "highest_NQR_line_MHz": 0.359}, "O23": {"Vzz_1e21_V_per_m2": 5.89, "asymmetry": 0.67, "isotope": "17O", "quadrupole_coupling_size_MHz": 3.65, "highest_NQR_line_MHz": 1.02}, "O24": {"Vzz_1e21_V_per_m2": -1.78, "asymmetry": 0.35, "isotope": "17O", "quadrupole_coupling_size_MHz": 1.1, "highest_NQR_line_MHz": 0.323}, "O25": {"Vzz_1e21_V_per_m2": 1.55, "asymmetry": 0.2, "isotope": "17O", "quadrupole_coupling_size_MHz": 0.96, "highest_NQR_line_MHz": 0.286}, "O26": {"Vzz_1e21_V_per_m2": 7.1, "asymmetry": 0.39, "isotope": "17O", "quadrupole_coupling_size_MHz": 4.39, "highest_NQR_line_MHz": 1.28}, "O27": {"Vzz_1e21_V_per_m2": 4.28, "asymmetry": 0.41, "isotope": "17O", "quadrupole_coupling_size_MHz": 2.65, "highest_NQR_line_MHz": 0.77}, "O28": {"Vzz_1e21_V_per_m2": 3.81, "asymmetry": 0.7, "isotope": "17O", "quadrupole_coupling_size_MHz": 2.36, "highest_NQR_line_MHz": 0.656}, "O29": {"Vzz_1e21_V_per_m2": 0.56, "asymmetry": 0.98, "isotope": "17O", "quadrupole_coupling_size_MHz": 0.346, "highest_NQR_line_MHz": 0.092}, "O30": {"Vzz_1e21_V_per_m2": 6.84, "asymmetry": 0.8, "isotope": "17O", "quadrupole_coupling_size_MHz": 4.24, "highest_NQR_line_MHz": 1.16}, "O31": {"Vzz_1e21_V_per_m2": -1.64, "asymmetry": 0.25, "isotope": "17O", "quadrupole_coupling_size_MHz": 1.01, "highest_NQR_line_MHz": 0.3}, "O32": {"Vzz_1e21_V_per_m2": 4.72, "asymmetry": 0.59, "isotope": "17O", "quadrupole_coupling_size_MHz": 2.92, "highest_NQR_line_MHz": 0.827}, "O33": {"Vzz_1e21_V_per_m2": 2.72, "asymmetry": 0.1, "isotope": "17O", "quadrupole_coupling_size_MHz": 1.68, "highest_NQR_line_MHz": 0.503}, "O34": {"Vzz_1e21_V_per_m2": 2.85, "asymmetry": 0.06, "isotope": "17O", "quadrupole_coupling_size_MHz": 1.76, "highest_NQR_line_MHz": 0.529}, "O35": {"Vzz_1e21_V_per_m2": 3.54, "asymmetry": 0.55, "isotope": "17O", "quadrupole_coupling_size_MHz": 2.19, "highest_NQR_line_MHz": 0.624}, "O36": {"Vzz_1e21_V_per_m2": 6.33, "asymmetry": 0.25, "isotope": "17O", "quadrupole_coupling_size_MHz": 3.92, "highest_NQR_line_MHz": 1.16}}}, "structure": {"cell": {"a": 6.668, "b": 7.623, "c": 16.656, "alpha": 103.24, "beta": 94.14, "gamma": 89.88}, "sites": [["Bi", "1a", 0, 0, 0], ["Bi", "1a", 0.0015, 0.4763, 0.9748], ["Bi", "1a", 0.1232, 0.5371, 0.6171], ["Bi", "1a", 0.1406, 0.034, 0.585], ["Bi", "1a", 0.2925, 0.9032, 0.7952], ["Bi", "1a", 0.3558, 0.3866, 0.7932], ["Bi", "1a", 0.4653, 0.7543, 0.0148], ["Bi", "1a", 0.4717, 0.2506, 0.0156], ["Bi", "1a", 0.6207, 0.8027, 0.6151], ["Bi", "1a", 0.6341, 0.2884, 0.5858], ["Bi", "1a", 0.6558, 0.0942, 0.1995], ["Bi", "1a", 0.7116, 0.5876, 0.1878], ["Bi", "1a", 0.9094, 0.7052, 0.4107], ["Bi", "1a", 0.9807, 0.2176, 0.4032], ["Nb", "1a", 0.1827, 0.8373, 0.1869], ["Nb", "1a", 0.1871, 0.3336, 0.1899], ["Nb", "1a", 0.4289, 0.4612, 0.4153], ["Nb", "1a", 0.4283, 0.9552, 0.409], ["Nb", "1a", 0.828, 0.6408, 0.7931], ["Nb", "1a", 0.832, 0.1337, 0.7889], ["O", "1a", 0.1171, 0.5028, 0.4337], ["O", "1a", 0.1224, 0.9274, 0.4429], ["O", "1a", 0.1278, 0.5774, 0.7581], ["O", "1a", 0.1327, 0.1736, 0.7752], ["O", "1a", 0.1322, 0.5953, 0.1989], ["O", "1a", 0.1592, 0.312, 0.0578], ["O", "1a", 0.1628, 0.7367, 0.0595], ["O", "1a", 0.2405, 0.0745, 0.1568], ["O", "1a", 0.2865, 0.8257, 0.6622], ["O", "1a", 0.3016, 0.9282, 0.2965], ["O", "1a", 0.3054, 0.9779, 0.9635], ["O", "1a", 0.3088, 0.3613, 0.2959], ["O", "1a", 0.3125, 0.4678, 0.9316], ["O", "1a", 0.3326, 0.3179, 0.644], ["O", "1a", 0.3511, 0.217, 0.4355], ["O", "1a", 0.4593, 0.9723, 0.5348], ["O", "1a", 0.4656, 0.6941, 0.39], ["O", "1a", 0.4696, 0.562, 0.5333], ["O", "1a", 0.4891, 0.3628, 0.1545], ["O", "1a", 0.4911, 0.7858, 0.1557], ["O", "1a", 0.5519, 0.0939, 0.8005], ["O", "1a", 0.5569, 0.6995, 0.7945], ["O", "1a", 0.6403, 0.0342, 0.0708], ["O", "1a", 0.6926, 1.0045, 0.3986], ["O", "1a", 0.6964, 0.3936, 0.3994], ["O", "1a", 0.7347, 0.5231, 0.0625], ["O", "1a", 0.7759, 0.1363, 0.6702], ["O", "1a", 0.7879, 0.5348, 0.6638], ["O", "1a", 0.8018, 0.4079, 0.8187], ["O", "1a", 0.8816, 0.7772, 0.5374], ["O", "1a", 0.8963, 0.8797, 0.7609], ["O", "1a", 0.9068, 0.1592, 0.9102], ["O", "1a", 0.9094, 0.8968, 0.1963], ["O", "1a", 0.9101, 0.2941, 0.2004], ["O", "1a", 0.9254, 0.7499, 0.9043], ["O", "1a", 0.9693, 0.2602, 0.5312]], "relaxed_in": "r²SCAN", "starting_structure": "a guess, made by putting other elements into another crystal's structure, and relaxing or resizing it with learned potentials"}, "ground_state": {"method": "r²SCAN", "program": "dft", "energy_above_hull_meV_per_atom": 1, "magnetic_order": "none"}, "notes_on_the_results": {"notes": ["By Löwdin's projections, Bi11's p orbital along the axis of Vzz holds 0.66 electrons, and the two across it 0.50 each on average; Bi12's p orbital along the axis of Vzz holds 0.71 electrons, and the two across it 0.50 each on average; Bi14's p orbital along the axis of Vzz holds 0.65 electrons, and the two across it 0.50 each on average. These counts move charge from anions to cations, so they compare only between sites with like neighbours, and to about 0.03 electron. In our tests such counts followed large changes of a gradient, but not always those of about 10%.", "Where the asymmetry is near 1, Vzz's sign and axis say little.", "The remaining notes are on the crystal's structure and ground state.", "Without spin–orbit coupling, a wide gap in r²SCAN of an oxide of Bi is typically within about 10% of the measured edge of absorption."]}, "run_times": {"this_property": ["r²SCAN single point with electric field gradients (56 atoms, 48 k-points, 800 eV cutoff): 5.9 min on 16 vCPUs (AMD EPYC).", "r²SCAN single point (56 atoms, 48 k-points): 2.3 min on 16 vCPUs (AMD EPYC).", "Together these used 2.2 vCPU-hours."]}}